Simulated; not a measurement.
{"formula": "PtAsSe", "space_group": "P2_13", "property": "relaxed structure and formation energy", "method": {"name": "r²SCAN", "program": "our DFT code", "known_error": "On compounds other than oxides and halides in our tests, it missed measured formation enthalpies by 0.06 eV per atom and volumes by 1.6% on average. Its competing phases and elements may have used any of our builds. Put on one zero, their energies agreed within 0.13 meV per atom in nine of ten, but about one magnetic run in fifty ended in another state."}, "notes": ["A learned potential took the relaxation's first steps, and DFT finished it. No distortion of lower symmetry was looked for, except any that an order of spins or orbitals brings, so the crystal may be unstable against one.", "The values with spin–orbit coupling rest on a further run, with no atom moved. All the others leave it out. In our tests on six compounds, our DFT code and VASP differed by 0.01 eV per atom on average in the coupling's effect on the formation energy.", "The hull is built from a list of measured and predicted phases of these elements, in the same method. Most of those were relaxed by a learned potential and then loosely by DFT, which in a few left the potential's cell as it was.", "In our tests the cohesive energies of 22 transition metals missed by 0.4 eV per atom on average, and a compound carries its elements' errors in proportion.", "The states at the Fermi level are averaged over about 0.1 eV.", "The formation energy is relative to fcc Pt, black As (not its usual form) and trigonal Se.", "Our list of phases has no other structure of this formula, so none was compared."], "structure": {"cell": {"a": 6.14}, "sites": [["Pt", "4a", 0.0095, 0.0095, 0.0095], ["As", "4a", 0.6169, 0.6169, 0.6169], ["Se", "4a", 0.3847, 0.3847, 0.3847]], "relaxed_in": "r²SCAN", "before_relaxation": {"source": "a calculated one from the Alexandria database", "space_group": "P2_13", "cell": {"a": 6.186}, "sites": [["Pt", "4a", 0.0085, 0.0085, 0.0085], ["As", "4a", 0.6176, 0.6176, 0.6176], ["Se", "4a", 0.3839, 0.3839, 0.3839]]}}, "values": {"formation_energy_eV_per_atom": -0.434, "energy_above_hull_meV_per_atom": 91, "cohesive_energy_eV_per_atom": 4.13, "band_gap_eV": 0.0, "states_at_fermi_level_per_eV_per_atom": 0.52, "unenhanced_sommerfeld_coefficient_mJ_per_K2_per_mol_of_atoms": 1.23, "density_g_per_cm3": 10.02, "volume_Å3_per_atom": 19.29, "magnetic_order": "none", "formation_energy_with_spin_orbit_eV_per_atom": -0.415, "band_gap_with_spin_orbit_eV": 0.0, "states_at_fermi_level_with_spin_orbit_per_eV_per_atom": 0.54, "dimensions_of_bonding": 3, "is_polar": false, "nearest_neighbours_Å": {"As–Se": 2.47, "Pt–As": 2.51}, "neighbours": {"Pt": "3 As at 2.51 Å and 3 Se at 2.62 Å [PtAs₃Se₃ octahedron, angles 85 to 97°]", "As": "1 Se at 2.47 Å and 3 Pt at 2.51 Å", "Se": "1 As at 2.47 Å and 3 Pt at 2.62 Å"}, "lowest_mixture_of_other_formulas": [{"formula": "PtAs2", "space_group": "Pa-3", "share_of_atoms": 0.5, "formation_energy_eV_per_atom": -0.592, "structure_is_from": "the Materials Project"}, {"formula": "PtSe2", "space_group": "P-3m1", "share_of_atoms": 0.5, "formation_energy_eV_per_atom": -0.458, "structure_is_from": "the Materials Project"}], "energy_above_that_mixture_meV_per_atom": 91}, "notes_on_the_results": {"notes": ["Through its 3 Se, Pt shares corners with 6 Pt (Pt–Se–Pt 115°). That count leaves out As.", "The relaxed crystal is itself among the listed phases, one built by analogy with a form of PdAsSe.", "No lower state came from starting with parallel or opposed spins."]}, "run_times": {"relaxation_and_ground_state": ["The learned potential PET-MAD, first guess at the structure, which DFT may not use (12 atoms): 16 s on 4 vCPUs (AMD EPYC).", "Our DFT code, r²SCAN single point, 6 runs (12 atoms): from 14 s (128 k-points, light settings) to 31 s (432 k-points) on 4 vCPUs (Intel Xeon), summing to 2.0 min.", "Our DFT code, r²SCAN single point, 5 runs (spin-polarised, light settings): from 9 s (24 atoms, 4×4×4 k-mesh) to 45 s (24 atoms, 64 k-points) on 16 vCPUs, summing to 2.1 min.", "Our DFT code, r²SCAN relaxation (12 atoms, 250 k-points, 4 steps): 19 s on 16 vCPUs (Intel Xeon).", "Our DFT code, r²SCAN single point with band energies (12 atoms, 250 k-points, bands at 69 k-points): 9 s on 16 vCPUs (AMD EPYC).", "Our DFT code, r²SCAN single point with density of states (12 atoms, 5×5×5 k-mesh, 10×10×10 k-mesh for the density of states): 35 s on 4 vCPUs (Intel Xeon).", "Our DFT code, r²SCAN+SOC single point with density of states (12 atoms, 5×5×5 k-mesh, 10×10×10 k-mesh for the density of states): 26 s on 16 vCPUs (AMD EPYC).", "Together these used 60 vCPU-minutes."]}}